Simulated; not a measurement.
{"formula": "TlBi5S8", "space_group": "Cm", "property": "electric field gradients and quadrupole couplings", "method": {"name": "r²SCAN+rVV10", "program": "dft", "known_error": "In our tests on 74 crystals, 83 quadrupole couplings of various elements lay typically 10% from the measured ones, and within 25% four times in five, though small ones can be far off."}, "notes": ["The gradients are for atoms at rest. Vzz is the tensor's principal value of largest size. A coupling is the size of eQVzz/h, for the isotope's tabulated quadrupole moment Q (Stone, IAEA, INDC(NDS)-0833, 2021, and for Bi arXiv:2503.19488). A site's number counts its element's sites in the structure's order. The gradients are calculated with harder PAW data than usual, which can change the gradients at elements other than Bi by about a tenth.", "Spin–orbit coupling is left out, which can move the gradients at and beside Tl and Bi. In our tests it moved some heavy elements' by next to nothing, and Bi's in Bi₂Se₃ by over half.", "The remaining notes are on the crystal's structure and ground state.", "The ground state's two gaps alone don't show whether spin–orbit coupling has inverted the bands.", "Without spin–orbit coupling, the gap in r²SCAN+rVV10 of a compound of Pb, Bi or Po can be far wider than the real one, as it is in PbTe and Bi₂Te₃.", "With spin–orbit coupling a gap in r²SCAN+rVV10 is usually too narrow, unless the bands are inverted, so it needn't be nearer the real one than the gap without."], "caution": "Some of these results are doubtful; see the notes after them.", "structure": {"cell": {"a": 20.796, "b": 4.015, "c": 10.006, "beta": 104.61}, "sites": [["Tl", "2a", 0, 0, 0], ["Bi", "2a", 0.1324, 0, 0.5388], ["Bi", "2a", 0.1798, 0, 0.9255], ["Bi", "2a", 0.4756, 0, 0.5787], ["Bi", "2a", 0.7691, 0, 0.2435], ["Bi", "2a", 0.8214, 0, 0.6363], ["S", "2a", 0.0503, 0, 0.74], ["S", "2a", 0.245, 0, 0.4432], ["S", "2a", 0.306, 0, 0.0959], ["S", "2a", 0.3996, 0, 0.7818], ["S", "2a", 0.5593, 0, 0.3933], ["S", "2a", 0.6383, 0, 0.0763], ["S", "2a", 0.7086, 0, 0.7439], ["S", "2a", 0.8946, 0, 0.4351]], "relaxed_in": "r²SCAN+rVV10", "starting_structure": "a calculated one from the Alexandria database"}, "values": {"sites": {"Tl": {"Vzz_1e21_V_per_m2": -9.31, "asymmetry": 0.76}, "Bi1": {"Vzz_1e21_V_per_m2": 8.75, "asymmetry": 0.07, "Vzz_axis": "at 79° to its shortest bond (to S)", "isotope": "209Bi", "quadrupole_coupling_size_MHz": 89.2, "highest_NQR_line_MHz": 14.9}, "Bi2": {"Vzz_1e21_V_per_m2": 4.08, "asymmetry": 0.83, "Vzz_axis": "at 56° to its shortest bond (to S)", "isotope": "209Bi", "quadrupole_coupling_size_MHz": 41.6, "highest_NQR_line_MHz": 6.53}, "Bi3": {"Vzz_1e21_V_per_m2": 5.67, "asymmetry": 0.85, "Vzz_axis": "at 65° to its shortest bond (to S)", "isotope": "209Bi", "quadrupole_coupling_size_MHz": 57.8, "highest_NQR_line_MHz": 9.05}, "Bi4": {"Vzz_1e21_V_per_m2": 7.87, "asymmetry": 0.08, "Vzz_axis": "at 77° to its shortest bond (to S)", "isotope": "209Bi", "quadrupole_coupling_size_MHz": 80.3, "highest_NQR_line_MHz": 13.4}, "Bi5": {"Vzz_1e21_V_per_m2": -5.95, "asymmetry": 0.87, "Vzz_axis": "at 67° to its shortest bond (to S)", "isotope": "209Bi", "quadrupole_coupling_size_MHz": 60.7, "highest_NQR_line_MHz": 9.46}, "S1": {"Vzz_1e21_V_per_m2": 3.65, "asymmetry": 0.17, "isotope": "33S", "quadrupole_coupling_size_MHz": 6.12, "highest_NQR_line_MHz": 3.08}, "S2": {"Vzz_1e21_V_per_m2": 1.87, "asymmetry": 0.03, "isotope": "33S", "quadrupole_coupling_size_MHz": 3.14, "highest_NQR_line_MHz": 1.57}, "S3": {"Vzz_1e21_V_per_m2": 2.43, "asymmetry": 0.84, "isotope": "33S", "quadrupole_coupling_size_MHz": 4.08, "highest_NQR_line_MHz": 2.26}, "S4": {"Vzz_1e21_V_per_m2": -3.69, "asymmetry": 0.2, "isotope": "33S", "quadrupole_coupling_size_MHz": 6.2, "highest_NQR_line_MHz": 3.12}, "S5": {"Vzz_1e21_V_per_m2": 2.71, "asymmetry": 0.64, "isotope": "33S", "quadrupole_coupling_size_MHz": 4.55, "highest_NQR_line_MHz": 2.43}, "S6": {"Vzz_1e21_V_per_m2": -3.08, "asymmetry": 0.32, "isotope": "33S", "quadrupole_coupling_size_MHz": 5.17, "highest_NQR_line_MHz": 2.63}, "S7": {"Vzz_1e21_V_per_m2": -2.75, "asymmetry": 0.82, "isotope": "33S", "quadrupole_coupling_size_MHz": 4.62, "highest_NQR_line_MHz": 2.55}, "S8": {"Vzz_1e21_V_per_m2": 3.95, "asymmetry": 0.13, "isotope": "33S", "quadrupole_coupling_size_MHz": 6.63, "highest_NQR_line_MHz": 3.33}}}, "ground_state": {"method": "r²SCAN+rVV10", "program": "dft", "energy_above_hull_meV_per_atom": 62, "magnetic_order": "none"}, "notes_on_the_results": {"notes": ["By Löwdin's projections, Bi1's p orbital along the axis of Vzz holds 0.71 electrons, and the two across it 0.73 each on average; Bi4's p orbital along the axis of Vzz holds 0.70 electrons, and the two across it 0.73 each on average; Bi5's p orbital along the axis of Vzz holds 0.73 electrons, and the two across it 0.71 each on average. These counts move charge from anions to cations, so they compare only between sites with like neighbours, and to about 0.03 electron. In our tests an imbalance of under 0.2 electron followed the gradient poorly.", "Where the asymmetry is near 1, Vzz's sign and axis say little.", "The remaining notes are on the crystal's structure and ground state.", "The crystal's relaxation moved far from the starting structure."]}, "run_times": {"this_property": ["r²SCAN+rVV10 single point with electric field gradients (14 atoms, 108 k-points, 800 eV cutoff): 84 s on 16 vCPUs (Intel Xeon).", "r²SCAN+rVV10 single point (14 atoms, 108 k-points): 38 s on 16 vCPUs (Intel Xeon).", "Together these used 33 vCPU-minutes."]}}